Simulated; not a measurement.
{"defect": "a vacancy of O", "passivant": "F", "place": "0.1 Å into the amorphous HfO₂ from interface 2, amorphous InGa₃Zn₂O₈ over amorphous HfO₂", "stack": "amorphous HfO₂ on amorphous InGa₃Zn₂O₈", "series": ["the passivants of one O vacancy (at O125, a vacancy of O) in a stack of amorphous HfO₂ on amorphous InGa₃Zn₂O₈, by the passivant", "F, at the vacancy that O125 leaves in a stack of amorphous HfO₂ on amorphous InGa₃Zn₂O₈, and in stacks made from the same glass, by the channel's share of In among In and Ga"], "model": "The clean cell has 260 atoms and is 11.0 × 11.0 Å in the plane. It repeats 14 Å of amorphous InGa₃Zn₂O₈ and 12 Å of amorphous HfO₂, with no vacuum. The periodic stack has 14 Å of amorphous InGa₃Zn₂O₈ and 12 Å of amorphous HfO₂, with two abrupt interfaces and no hydrogen. Both glasses were melted and quenched together, with walls to keep their cations from mixing, on the learned potential NEP89, and then annealed on the learned potential PET-MAD, while a restraint kept the layers from polarising along the normal. This one was chosen from 8 that r²SCAN relaxed, by their energies, gaps, built-in fields and odd coordinations. It was quenched as InGaZnO₄, and Ga then replaced half of the In, evenly in depth and on the sites with fewer neighbours. r²SCAN aged it by keeping whichever of 601 local disturbances lowered it, and relaxed its atoms and its period at a fixed area. The glass rearranged on that replacement, with atoms moving by up to 2.3 Å, so a site may have other neighbours than in the InGaZnO₄ stack. It is one model of many possible local structures.", "method": "Plane-wave PAW DFT in our DFT code, with waves that fade out about a cutoff of 510 eV and end at 561, the one k-point (¼, ¼, ¼) and 0.01 eV of Gaussian smearing. The meta-GGA r²SCAN and the screened hybrid HSE06 each relaxed all the atoms, at a fixed lattice. The learned potential PET-MAD, which knows no charge, relaxed 40 starts of the bare defect and 44 with the passivant, and proposed their forms. Rough neutral single points, and then the relaxed states' orbitals, suggested which charges could be stable with the Fermi level between about -0.2 and 4.5 eV on HSE06's scale below. No charge past ±4 was tried, nor past ±2 in a cell that differs from the clean one only by an O atom or an added H. r²SCAN relaxed the likeliest forms, and any that were built by rule, with the charge +2, +1 or 0 when bare and +1 or 0 with the passivant. In each charge that the bare defect or the passivated one held, it also relaxed any new form among the lowest two that another learned potential found from those forms and 32 or more distortions. For the bare and the passivated defect that search had two rounds, whose starts and forms are counted together, repeats included. The second had more and other distortions, and handed up to twice as many forms to r²SCAN. HSE06 relaxed the lowest of them, and further starts. Each charge's lowest state was then solved again with a free spin and a search for lower electronic states. A charge counts only if it stays at the defect, and its periodic images are removed by this study's own solution of Komsa and Pasquarello's model for layered dielectrics. The single points are only of the charges that HSE06 holds. So small a cell can't show a shallow level. A layer's band edges are calculated apart, in the same functional on a k-mesh, and lined up by the potential at its inner atoms. They are the bulk material's, and lack a thin layer's confinement, though a monolayer's are those of the lone sheet. A crystal's have r²SCAN's shift from spin–orbit coupling, which nothing else has, and a glass's lie in the tails of its bands. No energy has vibrations or temperature.", "known_errors": "Against 10 measured activation energies of H₂'s reaction with dangling bonds and of the H's loss, with zero-point terms, HSE06 was 0.35 eV off on average (16% of their size). That missed our marks, but beat predicting no change between like cases. The others' mean misses were: HISS 0.36 eV (17%), r²SCAN 0.39 eV (18%). At the Si and Ge of a channel, its barriers counted from H₂ in the gas were on average 0.33 eV too low (21%), and its energies to free an H atom 0.48 eV too high (18%). Some of the measured barriers count from H₂ dissolved in the oxide, which could move that first error by 0.1 eV (6%) either way. Those are all in Si, SiGe, SiC or SiO₂, and no other material's, passivant's or step's energy was checked. r²SCAN's anharmonic X–H stretches were on average 2.6% from 12 measured ones, some of them on free surfaces. That failed our check, as it did no better between like cases than predicting no change. Against 10 measured levels of dangling bonds at Si and SiC under SiO₂, HSE06 was 0.58 eV off on average (28% of the gap). That failed our check, as it did no better between like cases than predicting no change. On Si its +1/0 levels were on average 0.31 eV too low (28%), and its 0/−1 levels 0.13 eV too high (12%). On SiC those of a C adatom over a second-layer C, which may not be the measured centre, were 2.01 eV too high (62%). Against 46 measured levels of main-group defects in bulk crystals, placed in the middle of such stacks' channels, HSE06 gave a value for 43, and was 0.13 eV off on average (7% of the gap). That missed our marks, but beat predicting no change between like cases. Against 24 measured levels of transition metals placed likewise, HSE06 was 0.18 eV off on average (13% of the gap). That passed our check. Against 9 measured levels in insulators, which are less surely assigned, HSE06 gave a value for 7, and was 0.54 eV off on average (8% of the insulator's calculated gap), mostly too low. That missed our marks, but beat predicting no change between like cases. Against 36 measured valence offsets at insulators, HSE06 was 0.73 eV off on average (36% of their size), mostly too low. That missed our marks, but beat predicting no change between like cases. HSE06's isotropic hyperfine couplings were a median of 22% from 9 measured ones. That missed our marks, but beat predicting no change between like cases. A 4×4 k-mesh moved r²SCAN's formation energies of seven defects by up to 0.03 eV (about 1%) in a stack on Si that is 12 Å wide, and a Si vacancy's by 0.18 eV (about 5%) in one of 11 Å. The search for forms had one round unless the method says two, and it can miss a lower one, above all in a glass. After one round, a harder search put some charge over 0.1 eV lower in r²SCAN in 18 of 70 random defects, by 0.55 eV on average (19% of those formation energies) and up to 1.3. After two, a third round did so in 8 of 50 others, by 0.47 eV on average (23% of those formation energies) and up to 1.0. A state with fewer than two unpaired electrons had our DFT code's light search for lower electronic states, and its standard one lowered none of 180 such states. In 139 defects, VASP's r²SCAN levels on the same structures differed by 0.02 eV on average (0.8% of the first layer's HSE06 gap). In 73 cases drawn at random, a wider search from another seed found a passivated form over 0.1 eV lower in r²SCAN for 21, by up to 3.44 eV (74% of its binding energy). In 69 cases, VASP's r²SCAN binding energy on the same structures differed by 0.03 eV on average (0.5%).", "notes": ["The lone interstitial: In HSE06's charge −1 it brings the new bonds O64–Hf173, O89–Hf174, O136–Hf147, Hf142–F261, Hf159–O199, Hf175–F261 and Hf180–F261. Charge +1 is lower in part of the gap, with holes in a new bond between two of the stack's anions beside the F. At the valence edge only the ion is used, since such a glass can trap holes in that way by itself.", "Where a charge has rebonded, that goes into its binding and reaction energies too.", "In HSE06 the valence band of amorphous HfO₂ reaches into the gap of amorphous InGa₃Zn₂O₈, to 0.07 eV, so a level or a Fermi level under that lies in that band.", "Bare: In HSE06's charge +2 every held start rebonded, so that the defect left the site at which it was made, or spread into the glass. A level to a charge that stayed includes that rearrangement, which needn't be undone when the carrier returns.", "Bare: No vacancy was annealed. An ionic glass can close up around an ionised one, so charge +2 may reach lower forms, which would raise its levels. In two bulk cells of amorphous IGZO, anneals gained 0.5 to 0.9 eV, though much of that may have been the glass's own ageing.", "Bare: The defect may have further levels in its own layer's wider gap, since a charge whose orbital lies in the bands of amorphous InGa₃Zn₂O₈ can't be kept on it here.", "Bare: At a level outside the gap of amorphous InGa₃Zn₂O₈, one of the two charges would in time give its carrier to those bands. It stays at the defect here, since this thin cell's gap is wider or its own atoms hold it.", "With the passivant: Other charges were tried only in r²SCAN, which gave none that HSE06 took up. This cell can't show a shallow level.", "With the passivant: The defect may have further levels in its own layer's wider gap, since a charge whose orbital lies in the bands of amorphous InGa₃Zn₂O₈ can't be kept on it here."], "conventions": "Edges, levels and orbitals count from each functional's own valence edge of amorphous InGa₃Zn₂O₈, where that layer comes nearest to the bare defect, though a lone interstitial inside that layer counts from the edge at its own place. A built-in field makes that edge vary with depth, which moves any energy that changes the charge. A binding energy is what it takes to remove the passivant, and a reaction energy is negative where passivation gives energy off. An energy at an edge or at mid-gap has the Fermi level there in amorphous InGa₃Zn₂O₈, and each defect in its lowest held charge. Atoms keep their numbers in the clean stack, added ones follow those, and z runs across the layers. Each near atom is at its periodic image nearest the defect, so a bond may cross the cell's edge. An IAO charge is an atom's charge in our DFT code's intrinsic atomic orbitals.", "band_edges_eV": {"HSE06": {"amorphous InGa₃Zn₂O₈": {"valence": 0.0, "conduction": 2.86}, "amorphous HfO₂": {"valence": 0.07, "conduction": 5.62}}, "HISS": {"amorphous InGa₃Zn₂O₈": {"valence": 0.0, "conduction": 3.81}, "amorphous HfO₂": {"conduction": 6.49}}, "TASK": {"amorphous InGa₃Zn₂O₈": {"valence": 0.0, "conduction": 2.71}, "amorphous HfO₂": {"valence": -0.09, "conduction": 5.23}}, "r²SCAN": {"amorphous InGa₃Zn₂O₈": {"valence": 0.0, "conduction": 1.71}, "amorphous HfO₂": {"valence": -0.08, "conduction": 4.37}}}, "binding_energy_eV": {"against a free F atom": {"with both in charge +1": {"HSE06": 5.79, "HISS": 6.02, "r²SCAN": 6.11}, "at the valence edge": {"r²SCAN": 2.59}, "at mid-gap": {"HSE06": 2.8, "HISS": 2.88, "r²SCAN": 3.45}, "at the conduction edge": {"HSE06": 4.23, "HISS": 4.79, "r²SCAN": 4.3}}}, "reaction_energy_at_mid-gap_eV": {"exchanging atoms with F₂ molecules": {"HISS": -2.23, "r²SCAN": -2.59}}, "effect on the gap of amorphous InGa₃Zn₂O₈": {"bare, it has the charge +2 across the gap, as a fixed charge or an ionised donor; with the passivant, it has the charge +1 across the gap, as a fixed charge or an ionised donor": ["HSE06", "HISS", "r²SCAN"]}, "lowest_held_charges_as_the_Fermi_level_rises_through_that_gap": {"bare": {"HSE06": ["+2"], "HISS": ["+2"], "TASK": ["+2"], "r²SCAN": ["+2"]}, "passivated": {"HSE06": ["+1"], "HISS": ["+1"], "r²SCAN": ["+1"]}}, "charge_transition_levels_eV": {"bare": {"+2/+1, which are never the lowest together in HSE06": {"HSE06": 4.42, "HISS": 5.04, "TASK": 4.25, "r²SCAN": 3.52}, "+2/0": {"HSE06": 3.5, "HISS": 4.14, "TASK": 3.09, "r²SCAN": 2.63}, "+1/0, which are never the lowest together in HSE06": {"HSE06": 2.58, "HISS": 3.24, "TASK": 1.93, "r²SCAN": 1.73}}, "passivated": "No deep level was found."}, "agreement_of_the_functionals": {"spread_of_the_binding_energy_at_mid-gap": "0.65 eV, or 23% of HSE06's binding energy", "all_give_the_reaction_with_the_elements_one_sign": true, "all_give_one_effect_on_the_gap": true}, "bare_at_mid-gap_in_HSE06": [{"charge": "+2", "net_spin_moment_mu_B": 0, "atoms": [{"atom": "Zn50", "bonds_angstrom": {"O230": 1.941, "O96": 1.947, "O103": 1.95, "O70": 2.214}, "bond_angles_degrees": [84.5, 92.3, 97.6, 124.3, 126.5, 132.1], "iao_charge": 1.49, "iao_charge_in_the_clean_stack": 1.49}, {"atom": "Hf162", "bonds_angstrom": {"O247": 2.047, "O204": 2.061, "O99": 2.122, "O256": 2.136, "O230": 2.177, "O219": 2.219}, "iao_charge": 1.6, "iao_charge_in_the_clean_stack": 1.59}, {"atom": "In39", "bonds_angstrom": {"O225": 2.085, "O102": 2.131, "O70": 2.179, "O61": 2.224, "O181": 2.268, "O230": 2.327}, "iao_charge": 1.17, "iao_charge_in_the_clean_stack": 1.18}, {"atom": "Hf155", "bonds_angstrom": {"O189": 1.991, "O256": 1.994, "O106": 2.107, "O186": 2.132, "O192": 2.162, "O230": 2.429}, "iao_charge": 1.55, "iao_charge_in_the_clean_stack": 1.55}, {"atom": "Ga6", "bonds_angstrom": {"O118": 1.87, "O234": 1.92, "O203": 1.929, "O75": 1.956, "O240": 2.177}, "iao_charge": 1.09, "iao_charge_in_the_clean_stack": 1.07}, {"atom": "O93", "bonds_angstrom": {"In24": 2.103, "In37": 2.106, "In32": 2.163}, "bond_angles_degrees": [99.9, 101.7, 128.3], "iao_charge": -0.85, "iao_charge_in_the_clean_stack": -0.83}, {"atom": "Ga13", "bonds_angstrom": {"O102": 1.901, "O110": 1.927, "O206": 1.939, "O107": 1.998, "O222": 2.019}, "iao_charge": 1.02, "iao_charge_in_the_clean_stack": 1.02}, {"atom": "O231", "bonds_angstrom": {"Zn44": 1.936, "In32": 2.126, "In24": 2.22}, "bond_angles_degrees": [99.2, 108.0, 129.6], "iao_charge": -0.99, "iao_charge_in_the_clean_stack": -0.94}], "distances_across_the_defect_angstrom": {"Zn50–In39": 2.86, "Hf162–Hf155": 3.3, "Zn50–Hf155": 3.41, "Zn50–Hf162": 3.56, "Hf162–In39": 3.81, "In39–Hf155": 4.54}, "new_bonds_angstrom": {"Ga14–O121": 2.03, "In39–O230": 2.33, "Zn49–O215": 2.14, "Zn52–O124": 2.06, "Zn52–O220": 2.06, "Zn54–O96": 2.12, "Hf162–O230": 2.18}, "broken_bonds_angstrom": {"Ga6–O93": 2.59, "Ga13–O231": 2.59, "Ga14–O115": 2.94, "In32–O230": 3.6, "Zn44–O230": 4.98, "Zn49–O98": 3.22, "Zn52–O96": 3.07, "Zn54–O103": 2.99}, "largest_move_of_a_host_atom_angstrom": {"within 5 Å": 2.53, "beyond": 0.58}}], "passivated_in_HSE06": [{"charge": "+1", "net_spin_moment_mu_B": 0, "atoms": [{"atom": "F261", "bonds_angstrom": {"Hf162": 2.153, "In39": 2.326}, "bond_angles_degrees": [132.0], "iao_charge": -0.56}], "new_bonds_angstrom": {"In39–F261": 2.33, "Hf162–F261": 2.15}, "largest_move_of_a_host_atom_angstrom": {"within 5 Å": 0.24, "beyond": 0.1}, "included_correction_for_periodic_images_eV": 0.06, "near_atoms_angstrom": {"F261": [0.0, 0.0, 0.0], "Hf162": [-1.37, 0.76, -1.48], "In39": [1.49, 1.06, 1.43], "Zn50": [-1.14, -0.64, 2.03], "O204": [-0.42, 2.49, -0.83], "O256": [-2.23, -1.11, -1.01], "O230": [-0.69, -2.37, 1.39], "O70": [0.91, -0.57, 2.64], "Hf155": [-0.96, -2.64, -0.69], "O106": [0.2, -1.76, -2.31], "O225": [2.24, 2.03, -0.23], "O219": [0.24, 1.31, -2.91], "O192": [1.13, -3.07, -0.32], "O96": [-2.11, 1.1, 2.27], "O61": [3.25, -0.09, 0.65], "O99": [-3.01, 1.53, -0.39], "In32": [1.34, -2.67, 2.0]}}], "higher_forms_with_the_passivant": {"charge +1": {"r²SCAN": [{"eV_higher": 0.38, "net_spin_moment_mu_B": 0, "new_bonds_angstrom": {"In32–O233": 2.25, "Zn43–O245": 2.18, "Zn49–O99": 2.15, "O106–Hf162": 2.06, "Hf150–O207": 2.54, "Hf150–F261": 2.3, "Hf151–F261": 2.18, "Hf166–O221": 2.32}, "broken_bonds_angstrom": {"Ga7–O107": 2.68, "Ga13–O231": 2.73, "In32–O192": 3.02, "Zn43–O133": 3.54, "Zn44–O230": 3.51, "O99–Hf162": 3.61}}]}}, "charges_tried_and_not_held_with_the_passivant": {"r²SCAN": {"0": "an electron lay in the stack's own empty states, wholly or in part"}}, "run_times": ["r²SCAN relaxation in our DFT code, 46 runs (259 to 261 atoms): 141 to 1,192 s each on 16 vCPUs (AMD EPYC, Intel Xeon).", "search of the defect's forms with the learned potential PET-MAD, 6 runs (259 to 261 atoms): 244 to 950 s each on 16 vCPUs (AMD EPYC, Intel Xeon).", "r²SCAN single point with a search for lower states in our DFT code, 9 runs (259 to 261 atoms): 153 to 329 s each on 32 vCPUs (AMD EPYC).", "r²SCAN rough single points on the proposed forms in our DFT code, 10 runs (259 to 261 atoms): 89 to 268 s each on 16 vCPUs (AMD EPYC).", "relaxations with a learned potential, and not DFT, 14 runs (259 to 261 atoms): 6 to 24 s each on one shared H100.", "HSE06 relaxation in our DFT code, 4 runs (260 to 261 atoms): 300 to 962 s each on 32 vCPUs (AMD EPYC).", "HSE06 single point with a search for lower states in our DFT code (260 atoms): 1,134 s on 32 vCPUs (AMD EPYC).", "HSE06 relaxation in our DFT code, 8 runs (259 to 261 atoms): 21 to 61 s each on one H200.", "HSE06 single point with a search for lower states in our DFT code, 6 runs (259 to 261 atoms): 59 to 71 s each on one H200.", "HISS single point with a search for lower states in our DFT code, 3 runs (259 atoms): 87 to 106 s each on one H100.", "HISS single point with a search for lower states in our DFT code (260 atoms): 1,857 s on 32 vCPUs (Intel Xeon).", "TASK single point with a search for lower states in our DFT code, 4 runs (259 to 260 atoms): 202 to 395 s each on 32 vCPUs (AMD EPYC, Intel Xeon).", "HISS single point with a search for lower states in our DFT code (260 atoms): 79 s on one H200.", "HSE06 single point with a search for lower states in our DFT code (261 atoms): 66 s on one H100."]}